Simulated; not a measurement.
{"formula": "Mn3VO8", "space_group": "Cmc2_1", "property": "magnetic ground state among collinear orders", "method": {"name": "r²SCAN+U (U = 1.7 eV on Mn and 1 eV on V)", "program": "dft", "known_error": "On oxides and halides with a U in our tests, it told rightly whether a magnet has a net moment or is an antiferromagnet in 158 of 184, missed measured ordered moments by 0.3 μB on average, and gave an order to 10 of 11 that really have none. Its competing phases and elements may have used any of our builds. Put on one zero, their energies agreed within 0.13 meV per atom in nine of ten, but about one magnetic run in fifty ended in another state."}, "notes": ["The moments are spins alone, and a site's is that within a sphere whose radius is about 0.4 of its atom's shortest bond.", "A label such as Mn1 counts that element's sites, in the structure's order.", "In our tests on oxides, the gap in r²SCAN with a U missed measured ones by 0.5 eV on average, and was about as often too wide as too narrow.", "With a U, an order of the d orbitals can distort a crystal far more than it really does."], "caution": "Some of these results are doubtful; see the notes after them.", "values": {"magnetic_order": "antiferromagnetic", "kind_of_order_is_decided_in_this_method": true, "net_moment_μB_per_formula_unit": 0.0, "site_moments_μB": {"Mn1": [2.67, -2.67], "Mn2": [2.66, -2.66], "V": [0.79, -0.79], "O3": [0.05, -0.05], "O2": [0.04, -0.04], "O4": [0.05, -0.05], "O5": [0.08, -0.08]}, "list_of_orders": [{"order": "the ground state's order (spins opposed in none of the Mn1–Mn2 pairs at 2.82 Å, all at 2.87 Å, none of the Mn1–V pairs at 2.96 Å and none at 3.43 Å)", "energy_meV_per_magnetic_atom": -0.6}, {"order": "parallel spins", "energy_meV_per_magnetic_atom": 0}, {"order": "spins opposed in none of the Mn1–Mn2 pairs at 2.82 Å, all at 2.87 Å, all of the Mn1–V pairs at 2.96 Å and none at 3.43 Å", "energy_meV_per_magnetic_atom": 5.1}, {"order": "spins opposed in all of the Mn1–Mn2 pairs at 2.82 Å, none at 2.87 Å, none of the Mn1–V pairs at 2.96 Å and none at 3.43 Å", "energy_meV_per_magnetic_atom": 9.6}, {"order": "Mn opposed to V (spins opposed in none of the Mn1–Mn2 pairs at 2.82 Å, none at 2.87 Å, all of the Mn1–V pairs at 2.96 Å and all at 3.43 Å)", "energy_meV_per_magnetic_atom": 25}]}, "structure": {"cell": {"a": 5.672, "b": 9.836, "c": 8.81}, "sites": [["Mn", "4a", 0, 0.1667, 0], ["Mn", "8b", 0.2478, 0.4148, 0.0019], ["V", "4a", 0, 0.3347, 0.7199], ["O", "4a", 0, 0.0015, 0.3967], ["O", "4a", 0, 0.169, 0.6137], ["O", "4a", 0, 0.3316, 0.1114], ["O", "4a", 0, 0.4789, 0.8781], ["O", "8b", 0.2192, 0.26, 0.8765], ["O", "8b", 0.2481, 0.4169, 0.6141]], "relaxed_in": "r²SCAN+U (U = 1.7 eV on Mn and 1 eV on V)", "starting_structure": "a calculated one from the Materials Project"}, "ground_state": {"method": "r²SCAN+U", "program": "dft", "energy_above_hull_meV_per_atom": 75}, "notes_on_the_results": {"notes": ["By their coarse meshes of k-points, the list's energies can be several meV off.", "The crystal's structure is within 0.1 Å of space group P6_3mc.", "The crystal's relaxation began in space group P6_3mc with 24 atoms in the primitive cell, and didn't keep that symmetry.", "Learned potentials relaxed some other structures of this formula and put them higher, and DFT didn't calculate them, so one may still be lower.", "Spins are parallel out to 2.82 Å, and opposed in all of the Mn1–Mn2 pairs at 2.86 Å and in none of the Mn2–Mn2 pairs at 2.86 Å.", "This is the lowest state found from 37 collinear starts. The list's distances and energies, per Mn or V atom, are from rougher runs with fewer k-points, on the structure relaxed from parallel spins. With the two compared states relaxed and with the full k-points, this state lies 2.6 meV per Mn or V atom below parallel spins. The list leaves out further states, from +7.5 up.", "The electrons with a U may settle in several states, and this is the lowest that a search found in this cell. The orbitals with a U have less symmetry than the starting structure, and the atoms were free to follow. A run that starts from free atoms' orbitals, with high parallel spins, ends instead in a metal. That lies 17 meV per atom above the lowest state that a search of the orbitals finds, with both on a starting guess that a learned potential had relaxed and DFT hadn't."]}}